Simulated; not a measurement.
{"formula": "Ba2TiS4", "space_group": "P2_1/m", "property": "point defect", "of": {"defect": "Al on Ti's site"}, "method": {"name": "r²SCAN+rVV10 supercell at one k-point, searched from several starting structures in PBEsol, corrected for its size, and set against HSE06's band edges", "program": "VASP 6.6.1, with our DFT code for the band edges and the permittivity, and pydefect 0.10.1 for the correction", "known_error": "Twenty-four acceptors' levels were 0.26 eV from measured ones on average, and mostly too deep, and localised holes were up to 0.8 eV too deep; formation energies were 0.5 eV off for Schottky and Frenkel pairs, nearly all in halides, and a like calculation of neutral oxygen vacancies was 0.8 eV off."}, "notes": ["Charges from +1 to −1 were calculated, in a supercell of 56 atoms whose images lie 11.5 Å apart. There, at one mean-value k-point, away from Γ, VASP relaxed nine defect structures with PBEsol, and then, with r²SCAN+rVV10, the best at each charge that the defect held. A relaxation stops, often at its first step in the second functional, once it is predicted to gain under 4 meV more in the first or 8 meV in the second, and that gain is counted. One that runs out of steps may have up to 50 meV left. The size correction (after Kumagai and Oba) uses a static permittivity of 9.8 to 15.8 by axis.", "This Al has no valence electron left to give once the defect's charge is −1, so at +1 the further holes are on the host's atoms. Only the nearest neighbours are listed, so longer bonds may be left out. HSE06 often makes so wide a gap too narrow, by a few tenths of an eV or, in the widest, by over 2 eV, so levels may lie further from one edge or both than is given, and one just inside the true gap may be missed. The edges' error also passes into the formation energies of charged states, and of those with a shallow or localised carrier.", "The remaining notes are on the crystal's structure and ground state.", "The gap in r²SCAN+rVV10 is typically 20 to 30% too narrow, by our tests."], "caution": "Some of these results are doubtful; see the notes after them.", "structure": {"cell": {"a": 6.809, "b": 6.763, "c": 8.972, "beta": 109.54}, "sites": [["Ba", "2e", 0.2054, 0.25, 0.0388], ["Ba", "2e", 0.299, 0.25, 0.5794], ["Ti", "2e", 0.791, 0.25, 0.2116], ["S", "2e", 0.5777, 0.25, 0.3582], ["S", "2e", 0.63, 0.25, 0.9462], ["S", "4f", -0.0097, 0.0059, 0.7241]], "relaxed_in": "r²SCAN+rVV10", "starting_structure": "a calculated one from the Alexandria database"}, "values": {"host_band_gap_eV": 3.3, "stable_charges": [1, 0, -1], "transition_levels": [{"charges": "+1/0", "above_valence_band_eV": null, "below_conduction_band_eV": null}, {"charges": "0/-1", "above_valence_band_eV": 1.16, "below_conduction_band_eV": 2.15, "kind": "hole localised at the defect"}], "formation_energy_with_fermi_level_at_valence_band_top_eV": {"+1": 0.08, "0": 0.62, "-1": 1.77}, "formation_energy_with_fermi_level_in_mid_gap_eV": 0.12, "growth_for_these_energies": {"favours_the_defect": "most", "chemical_potentials_from_elements_at_0_K_eV": {"Al": -3.26, "Ti": -4.44}, "in_equilibrium_with": ["solid Ba₂AlS₄ (structure by analogy)"]}, "unpaired_electrons": {"+1": 0, "0": 1, "-1": 0}, "capture_of_a_carrier": {"charge_before": 0, "captures": "electron", "zero_phonon_line_eV": 2.15, "relaxation_energy_eV": 0.73, "mean_phonon_energy_meV": 32, "huang_rhys_factor": 23.0, "classical_barrier_to_nonradiative_capture_eV": 0.69, "emission_peak_if_radiative_eV": 1.42, "emission_width_at_300_K_eV": 0.48}}, "ground_state": {"method": "r²SCAN+rVV10", "program": "our DFT code", "energy_above_hull_meV_per_atom": 0, "magnetic_order": "none"}, "notes_on_the_results": {"notes": ["Aligned by the mean electrostatic potential, HSE06's valence-band top lies 0.35 eV below r²SCAN+rVV10's, and its conduction-band bottom 0.33 eV above r²SCAN+rVV10's, whose gap is 2.62 eV with the supercell's settings. Unless it is said below, a deep level stays put while those edges move, so its depth changes by that edge's shift.", "The level (+1/0) isn't settled, since if the localised hole comes out too deep, it comes out too near the valence band. The crossing (+1/−1) doesn't depend on that, and lies 0.85 eV above the valence-band top. At the level (0/−1) the hole is localised on a pair of S that were 3.49 Å apart. Its energy is taken from the orbital that it empties, in the distorted cell with that orbital filled, since r²SCAN would spread it out, and moves with the valence-band top from r²SCAN to HSE06.", "At a charge of −1, it has 4 S at 2.23 to 2.27 Å, where Ti had 4 S at 2.23 to 2.26 Å. At a charge of +1, it has 4 S at 2.14 to 2.29 Å, where Ti had 4 S at 2.23 to 2.26 Å, and lies 0.4 Å off the site, and 2 S atoms have moved 0.7 Å off their sites, and two S have formed a bond of 2.17 Å. At a charge of 0 the defect has the localised hole. It is shared by two S, which close from 3.49 to 3.13 Å and hold 38% of its orbital each.", "At a charge of 0 the defect can capture an electron from the conduction-band bottom, which frees 2.15 eV. The atoms then move, by 4.0 amu^½ Å in mass-weighted distance, and give 0.73 eV to phonons, so the emission peaks at 1.42 eV. Of that relaxation, 0.19 eV is the correction for the cell's size, mostly for the ions' polarisation beyond it. The motion and its forces are only those within the cell. By the forces that set off that motion, the phonons' mean energy is 32 meV, and so the Huang–Rhys factor is 23. That makes the band 0.36 eV wide at half its height in the cold, and 0.48 eV at 300 K. The two states' parabolas cross 0.69 eV up, which is the classical barrier to capture without light. Any error in HSE06's gap passes into these energies. Stiff modes rule the phonons' mean energy, so the Huang–Rhys factor is a lower bound. The electron is taken from its band's edge, though by this method it first traps itself in this crystal, by 0.19 eV, which would lower the zero-phonon line by as much. In our tests in GaN, this method's emission peaks were 0.15 to 0.9 eV too low.", "By this method a hole also traps itself in the perfect crystal, by perhaps 0.19 eV, so no more than the rest of its depth binds it to the defect.", "These numbers aren't settled, and are only for information. Counted from the valence-band top, the runs put the level (+1/0) at 0.54 eV.", "With the Fermi level less than 1.53 eV below the conduction-band bottom its energy is below zero, so it would form until it had pushed the Fermi level back.", "Another form of this crystal is 3 meV per atom lower, so this one may be unstable to a distortion that this supercell can't hold."]}, "run_times": {"this_property": ["Our DFT code, r²SCAN single point, 2 runs (14 atoms): 12 s (24 k-points) and 25 s (96 k-points) on 4 vCPUs (AMD EPYC).", "Our DFT code, r²SCAN single point with band energies, 3 runs (14 atoms, 24 k-points): from 9 s (bands at 50 k-points) to 17 s (bands at 86 k-points) on 16 vCPUs (AMD EPYC), summing to 36 s.", "Our DFT code, r²SCAN single point with band energies (14 atoms, 24 k-points, bands at 10 k-points): 15 s on 4 vCPUs (AMD EPYC).", "Our DFT code, HSE06 single point with band energies (14 atoms, 24 k-points, bands at 3 k-points): 2.7 min on 16 vCPUs (AMD EPYC).", "Our DFT code, r²SCAN single point with band energies (14 atoms, 72 k-points, bands at 4 k-points): 21 s on 4 vCPUs (Intel Xeon).", "Our DFT code, r²SCAN DFPT Γ-point phonons, permittivity and Born charges with their ground state (14 atoms, 40 k-points, further k-points of its own for the field's response): 42 s on 16 vCPUs (AMD EPYC).", "pydefect, finite-size charge corrections, 14 runs: 2 to 5 s each on 4 vCPUs (Intel Xeon), summing to 33 s.", "Its runs, timed or not, include those on the perfect crystal, and any on an element, but not those behind its hull of competing phases."]}}